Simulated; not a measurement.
{"formula": "RbLi2PuCl6", "space_group": "R-3", "property": "magnetic ground state among collinear orders", "method": {"name": "r²SCAN+U (U = 1 eV on Pu)", "program": "dft", "known_error": "Our tests don't give its error for the magnetic order of a compound of Np or Pu, and it can choose the wrong order, or give one to a crystal that really has none."}, "notes": ["The moments are spins alone, and a site's is that within a sphere whose radius is about 0.4 of its atom's shortest bond.", "The values with spin–orbit coupling rest on a further run, with no atom moved and the spins started along c. All the others leave it out. A small change in an actinide's spin doesn't show that the coupling matters little.", "The moments on plutonium are the spins alone, without the orbital moment, which opposes the spin and is usually as large or larger. The real moments on plutonium, and their order, may be quite different, or they may vanish. With five 5f electrons plutonium's real moment is about 1 μB at most, and with six it is zero, so a larger spin here doesn't mean a larger real moment.", "With spin–orbit coupling a gap in r²SCAN+U is usually too narrow, so it needn't be nearer the real one than the gap without."], "caution": "Some of these results are doubtful; see the notes after them.", "structure": {"cell": {"a": 6.685, "c": 23.569}, "sites": [["Rb", "3a", 0, 0, 0], ["Li", "6c", 0, 0, 0.1721], ["Pu", "3b", 0, 0, 0.5], ["Cl", "18f", 0.0008, 0.3477, 0.561]], "relaxed_in": "r²SCAN+U (U = 1 eV on Pu)", "starting_structure": "a calculated one from the Alexandria database"}, "values": {"magnetic_order": "ferromagnetic", "kind_of_order_is_decided_in_this_method": false, "net_moment_μB_per_formula_unit": 5.0, "magnetisation_T": 0.19, "site_moments_μB": {"Pu": 4.72}, "with_spin_orbit": {"sizes_of_spin_moments_μB": {"Pu": 4.56}, "net_spin_moment_μB_per_formula_unit": 4.86}, "without_it_on_the_same_k_points": {"sizes_of_spin_moments_μB": {"Pu": 4.72}, "net_spin_moment_μB_per_formula_unit": 5.0}}, "ground_state": {"method": "r²SCAN+U", "program": "dft", "energy_above_hull_meV_per_atom": 34}, "notes_on_the_results": {"notes": ["The lowest orders that were compared lie within 1 meV per magnetic atom of each other, so in this method the crystal would order only below about 10 K, if at all, unless other pairs of spins couple more strongly.", "The magnetic order is undecided, since the lowest states are too close to rank with confidence. One of them has opposed spins and no net moment, and the values are for another.", "This is the lowest state found from eight collinear starts. With the full k-points, and relaxed only where that promised a gain, the best other state, in which the share of Pu–Pu pairs that are opposed is half at 6.67 Å and all at 8.75 Å, lies within 0.1 meV per Pu of it.", "An order of the f orbitals strains the crystal by up to 0.5% and shifts atoms by up to 0.01 Å, which is averaged out in the structure that is given.", "The electrons with a U may settle in several states, and this is the lowest that a search found in this cell. The orbitals with a U have less symmetry than the starting structure, and the atoms were free to follow. A run that starts from free atoms' orbitals, with high parallel spins, ends instead in a metal. That lies 51 meV per atom above the lowest state that a search of the orbitals finds, with both on a starting guess that a learned potential had relaxed and DFT hadn't."]}}